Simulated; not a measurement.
{"series": "recombinative desorption, as the reaction changes (crystal: Si; face: (001)-2×1; cover of the other sites: none; site: facing atoms of two dimer rows)", "what_changes": "the reaction", "about": "These values are gathered from the members' own records, and the series may have further members that aren't given here. A pair of members is compared in the methods that have both. The methods disagree on it if two put it in opposite orders, each by more than any stated margin, and it's otherwise too close to tell if one is within that margin. Signs are counted likewise. A percentage is null where the mean size is within the margin. Agreement between methods doesn't show that they're right.", "quantities": [{"quantity": "the barrier from the lowest earlier minimum on the surface to the saddle, in eV", "methods_and_checks": ["Plane-wave PAW DFT on slabs in the DFT code, with no zero-point terms. A learned potential proposed the structures, r²SCAN+rVV10 converged them, and any other method is a single point on those. This sort of step missed our check against measurements. Against 6 measured barriers to the desorption of H₂ from Si, Ge and diamond, and of HCl and HBr from Ge, with zero-point terms added and the lowest of our mechanisms for each, r²SCAN+rVV10 was off by 0.33 eV on average (15% of their mean size), and too high in 4. On the same structures the error was 0.34 eV (15%) in HSE06-D3(BJ), 0.43 eV (19%) in rev-vdW-DF2, 0.49 eV (21%) in RPBE. Of 8 differences over 0.3 eV between those cases, r²SCAN+rVV10 had the right sign in 8, and was off by 0.63 eV (39%) on average. Most of the references rest on desorption peaks with an assumed prefactor, and are uncertain by about 15%. The largest misses, on diamond, are each for one mechanism. RPBE has no dispersion term, so can put a state that dispersion binds, as it does a large adsorbed molecule, far too high. The methods' agreement is therefore also counted without it."], "members": [{"member": "Br* + H* → HBr(g), at facing atoms of two dimer rows (Si–Br and Si–H)", "note": "The path rises with no saddle."}, {"member": "CH₃* + H* → CH₄(g), at facing atoms of two dimer rows (Si–CH₃ and Si–H)", "note": "Its own record lists a doubt. In one of its states a bare dimer is flat, and the methods disagree on what that costs.", "r²SCAN+rVV10": 2.85, "HSE06-D3(BJ)": 2.94, "rev-vdW-DF2": 2.62, "RPBE": 2.81}, {"member": "Cl* + H* → HCl(g), at facing atoms of two dimer rows (Si–Cl and Si–H)", "note": "Its own record lists a doubt.", "r²SCAN+rVV10": 2.35, "HSE06-D3(BJ)": 2.21, "rev-vdW-DF2": 1.88, "RPBE": 1.94}, {"member": "F* + H* → HF(g), at facing atoms of two dimer rows (Si–F and Si–H)", "note": "Its own record lists a doubt.", "r²SCAN+rVV10": 3.07, "HSE06-D3(BJ)": 2.98, "rev-vdW-DF2": 2.52, "RPBE": 2.61}, {"member": "H* + H* → H₂(g), at facing atoms of two dimer rows (Si–H and Si–H)", "note": "Its own record lists a doubt. In one of its states a bare dimer is flat, and the methods disagree on what that costs.", "r²SCAN+rVV10": 2.55, "HSE06-D3(BJ)": 2.54, "rev-vdW-DF2": 2.27, "RPBE": 2.35}, {"member": "I* + H* → HI(g), at facing atoms of two dimer rows (Si–I and Si–H)", "note": "The path rises with no saddle."}], "agreement": {"margin": 0.03, "all methods but RPBE": {"on_each_member's_sign": {"agree": 4, "disagree": 0}, "on_each_pair's_order": {"agree": 5, "disagree": 1}}, "all methods": {"on_each_member's_sign": {"agree": 4, "disagree": 0}, "on_each_pair's_order": {"agree": 5, "disagree": 1}}, "HSE06-D3(BJ) against r²SCAN+rVV10": {"on_each_member's_sign": {"agree": 4, "disagree": 0}, "on_each_pair's_order": {"agree": 6, "disagree": 0}, "mean_difference": -0.0375, "mean_absolute_difference_as_percent_of_the_mean_size": 3.0, "mean_absolute_difference_in_changes_between_members_as_percent_of_their_mean_size": 31.3}, "rev-vdW-DF2 against r²SCAN+rVV10": {"on_each_member's_sign": {"agree": 4, "disagree": 0}, "on_each_pair's_order": {"agree": 5, "disagree": 1}, "mean_difference": -0.382, "mean_absolute_difference_as_percent_of_the_mean_size": 14.1, "mean_absolute_difference_in_changes_between_members_as_percent_of_their_mean_size": 46.7}, "RPBE against r²SCAN+rVV10": {"on_each_member's_sign": {"agree": 4, "disagree": 0}, "on_each_pair's_order": {"agree": 5, "disagree": 1}, "mean_difference": -0.277, "mean_absolute_difference_as_percent_of_the_mean_size": 10.3, "mean_absolute_difference_in_changes_between_members_as_percent_of_their_mean_size": 59.8}}}, {"quantity": "the largest rise on the whole way from the reactants to the products, any desorption included, in eV", "methods_and_checks": ["Plane-wave PAW DFT on slabs in the DFT code, with no zero-point terms. A learned potential proposed the structures, r²SCAN+rVV10 converged them, and any other method is a single point on those. This sort of step missed our check against measurements. Against 6 measured barriers to the desorption of H₂ from Si, Ge and diamond, and of HCl and HBr from Ge, with zero-point terms added and the lowest of our mechanisms for each, r²SCAN+rVV10 was off by 0.33 eV on average (15% of their mean size), and too high in 4. On the same structures the error was 0.34 eV (15%) in HSE06-D3(BJ), 0.43 eV (19%) in rev-vdW-DF2, 0.49 eV (21%) in RPBE. Of 8 differences over 0.3 eV between those cases, r²SCAN+rVV10 had the right sign in 8, and was off by 0.63 eV (39%) on average. Most of the references rest on desorption peaks with an assumed prefactor, and are uncertain by about 15%. The largest misses, on diamond, are each for one mechanism. RPBE has no dispersion term, so can put a state that dispersion binds, as it does a large adsorbed molecule, far too high. The methods' agreement is therefore also counted without it."], "members": [{"member": "Br* + H* → HBr(g), at facing atoms of two dimer rows (Si–Br and Si–H)", "note": "No saddle was found. Its own record lists a doubt.", "r²SCAN+rVV10": 2.82, "HSE06-D3(BJ)": 2.72, "rev-vdW-DF2": 2.35, "RPBE": 1.99}, {"member": "CH₃* + H* → CH₄(g), at facing atoms of two dimer rows (Si–CH₃ and Si–H)", "note": "Its own record lists a doubt. In one of its states a bare dimer is flat, and the methods disagree on what that costs.", "r²SCAN+rVV10": 2.85, "HSE06-D3(BJ)": 2.94, "rev-vdW-DF2": 2.62, "RPBE": 2.81}, {"member": "Cl* + H* → HCl(g), at facing atoms of two dimer rows (Si–Cl and Si–H)", "note": "Its own record lists a doubt.", "r²SCAN+rVV10": 2.75, "HSE06-D3(BJ)": 2.6, "rev-vdW-DF2": 2.28, "RPBE": 1.94}, {"member": "F* + H* → HF(g), at facing atoms of two dimer rows (Si–F and Si–H)", "note": "Its own record lists a doubt.", "r²SCAN+rVV10": 3.07, "HSE06-D3(BJ)": 2.98, "rev-vdW-DF2": 2.52, "RPBE": 2.61}, {"member": "H* + H* → H₂(g), at facing atoms of two dimer rows (Si–H and Si–H)", "note": "Its own record lists a doubt. In one of its states a bare dimer is flat, and the methods disagree on what that costs.", "r²SCAN+rVV10": 2.55, "HSE06-D3(BJ)": 2.54, "rev-vdW-DF2": 2.27, "RPBE": 2.35}, {"member": "I* + H* → HI(g), at facing atoms of two dimer rows (Si–I and Si–H)", "note": "No saddle was found. Its own record lists a doubt.", "r²SCAN+rVV10": 2.86, "HSE06-D3(BJ)": 2.84, "rev-vdW-DF2": 2.38, "RPBE": 1.98}], "agreement": {"margin": 0.03, "all methods but RPBE": {"on_each_member's_sign": {"agree": 6, "disagree": 0}, "on_each_pair's_order": {"agree": 10, "disagree": 1, "too_close_to_tell": 4}}, "all methods": {"on_each_member's_sign": {"agree": 6, "disagree": 0}, "on_each_pair's_order": {"agree": 8, "disagree": 4, "too_close_to_tell": 3}}, "HSE06-D3(BJ) against r²SCAN+rVV10": {"on_each_member's_sign": {"agree": 6, "disagree": 0}, "on_each_pair's_order": {"agree": 13, "disagree": 0, "too_close_to_tell": 2}, "mean_difference": -0.0467, "mean_absolute_difference_as_percent_of_the_mean_size": 2.7, "mean_absolute_difference_in_changes_between_members_as_percent_of_their_mean_size": 52.0}, "rev-vdW-DF2 against r²SCAN+rVV10": {"on_each_member's_sign": {"agree": 6, "disagree": 0}, "on_each_pair's_order": {"agree": 10, "disagree": 1, "too_close_to_tell": 4}, "mean_difference": -0.413, "mean_absolute_difference_as_percent_of_the_mean_size": 14.7, "mean_absolute_difference_in_changes_between_members_as_percent_of_their_mean_size": 74.3}, "RPBE against r²SCAN+rVV10": {"on_each_member's_sign": {"agree": 6, "disagree": 0}, "on_each_pair's_order": {"agree": 8, "disagree": 4, "too_close_to_tell": 3}, "mean_difference": -0.537, "mean_absolute_difference_as_percent_of_the_mean_size": 19.1, "mean_absolute_difference_in_changes_between_members_as_percent_of_their_mean_size": 217.6}}}, {"quantity": "the reaction energy, in eV", "methods_and_checks": ["Plane-wave PAW DFT on slabs in the DFT code, with no zero-point terms. A learned potential proposed the structures, r²SCAN+rVV10 converged them, and any other method is a single point on those. This sort of step missed our check against measurements. Against 6 measured barriers to the desorption of H₂ from Si, Ge and diamond, and of HCl and HBr from Ge, with zero-point terms added and the lowest of our mechanisms for each, r²SCAN+rVV10 was off by 0.33 eV on average (15% of their mean size), and too high in 4. On the same structures the error was 0.34 eV (15%) in HSE06-D3(BJ), 0.43 eV (19%) in rev-vdW-DF2, 0.49 eV (21%) in RPBE. Of 8 differences over 0.3 eV between those cases, r²SCAN+rVV10 had the right sign in 8, and was off by 0.63 eV (39%) on average. Most of the references rest on desorption peaks with an assumed prefactor, and are uncertain by about 15%. The largest misses, on diamond, are each for one mechanism. RPBE has no dispersion term, so can put a state that dispersion binds, as it does a large adsorbed molecule, far too high. The methods' agreement is therefore also counted without it."], "members": [{"member": "Br* + H* → HBr(g), at facing atoms of two dimer rows (Si–Br and Si–H)", "note": "Its own record lists a doubt.", "r²SCAN+rVV10": 2.82, "HSE06-D3(BJ)": 2.72, "rev-vdW-DF2": 2.35, "RPBE": 1.99}, {"member": "CH₃* + H* → CH₄(g), at facing atoms of two dimer rows (Si–CH₃ and Si–H)", "note": "Its own record lists a doubt. In one of its states a bare dimer is flat, and the methods disagree on what that costs.", "r²SCAN+rVV10": 1.7, "HSE06-D3(BJ)": 1.58, "rev-vdW-DF2": 1.26, "RPBE": 0.91}, {"member": "Cl* + H* → HCl(g), at facing atoms of two dimer rows (Si–Cl and Si–H)", "note": "Its own record lists a doubt.", "r²SCAN+rVV10": 2.75, "HSE06-D3(BJ)": 2.6, "rev-vdW-DF2": 2.28, "RPBE": 1.94}, {"member": "F* + H* → HF(g), at facing atoms of two dimer rows (Si–F and Si–H)", "note": "Its own record lists a doubt.", "r²SCAN+rVV10": 2.93, "HSE06-D3(BJ)": 2.63, "rev-vdW-DF2": 2.42, "RPBE": 2.14}, {"member": "H* + H* → H₂(g), at facing atoms of two dimer rows (Si–H and Si–H)", "note": "Its own record lists a doubt. In one of its states a bare dimer is flat, and the methods disagree on what that costs.", "r²SCAN+rVV10": 1.91, "HSE06-D3(BJ)": 1.79, "rev-vdW-DF2": 1.43, "RPBE": 1.29}, {"member": "I* + H* → HI(g), at facing atoms of two dimer rows (Si–I and Si–H)", "note": "Its own record lists a doubt.", "r²SCAN+rVV10": 2.86, "HSE06-D3(BJ)": 2.84, "rev-vdW-DF2": 2.38, "RPBE": 1.98}], "agreement": {"margin": 0.03, "all methods but RPBE": {"on_each_member's_sign": {"agree": 6, "disagree": 0}, "on_each_pair's_order": {"agree": 11, "disagree": 2, "too_close_to_tell": 2}}, "all methods": {"on_each_member's_sign": {"agree": 6, "disagree": 0}, "on_each_pair's_order": {"agree": 11, "disagree": 2, "too_close_to_tell": 2}}, "HSE06-D3(BJ) against r²SCAN+rVV10": {"on_each_member's_sign": {"agree": 6, "disagree": 0}, "on_each_pair's_order": {"agree": 12, "disagree": 2, "too_close_to_tell": 1}, "mean_difference": -0.135, "mean_absolute_difference_as_percent_of_the_mean_size": 5.4, "mean_absolute_difference_in_changes_between_members_as_percent_of_their_mean_size": 17.1}, "rev-vdW-DF2 against r²SCAN+rVV10": {"on_each_member's_sign": {"agree": 6, "disagree": 0}, "on_each_pair's_order": {"agree": 14, "disagree": 0, "too_close_to_tell": 1}, "mean_difference": -0.475, "mean_absolute_difference_as_percent_of_the_mean_size": 19.0, "mean_absolute_difference_in_changes_between_members_as_percent_of_their_mean_size": 4.3}, "RPBE against r²SCAN+rVV10": {"on_each_member's_sign": {"agree": 6, "disagree": 0}, "on_each_pair's_order": {"agree": 14, "disagree": 0, "too_close_to_tell": 1}, "mean_difference": -0.787, "mean_absolute_difference_as_percent_of_the_mean_size": 31.5, "mean_absolute_difference_in_changes_between_members_as_percent_of_their_mean_size": 15.9}}}]}